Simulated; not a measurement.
{"formula": "Mg3PtAg", "space_group": "Cmcm", "property": "orbital make-up of the electronic states", "method": {"name": "r²SCAN, with Löwdin's projections of the states", "program": "our DFT code", "known_error": "In our tests on 61 crystals, our DFT code and VASP agreed within 0.05 eV on a centre and 1 point on a share nine times in ten, but another choice of orbitals often changes a share by 10 to 60% of itself, and typically moves a centre by 0.1 eV, or by 0.3 for an early metal's d and 0.7 for a metal's p."}, "notes": ["Our DFT code projects the states on free atoms' orbitals, made orthogonal by Löwdin's method, and our own script averages over energy, so counts and shares are approximate.", "A shell's centre is the mean energy of the middle 80% of its filled states, over all its element's atoms, and its marks are the means around their 10% and 90% points. Its count includes its share of the bonds, so a formally empty shell has one too.", "Energies are from the Fermi level, and states are counted down to −12 eV. A shell may have gaps between its marks, so its centre is a mean and needn't be a level. Weight in a distant band can pull a mark far out, and the centre too.", "Densities of states are of both spins, and are converged to about 5%, except beside narrow peaks and in dips. Those at the Fermi level are averaged over about 0.1 eV, so beside a steep edge they take in its tail.", "These states are calculated without spin–orbit coupling, which would split Pt 5d."], "caution": "Some of these results are doubtful; see the notes after them.", "structure": {"cell": {"a": 4.657, "b": 16.226, "c": 4.648}, "sites": [["Mg", "4c", 0, 0.061, 0.25], ["Mg", "4c", 0, 0.2491, 0.25], ["Mg", "4c", 0, 0.4356, 0.25], ["Pt", "4c", 0, 0.8494, 0.25], ["Ag", "4c", 0, 0.6555, 0.25]], "relaxed_in": "r²SCAN", "starting_structure": "a calculated one from the Alexandria database"}, "values": {"filled_shells": {"Pt 5d": {"electrons_per_atom": 9.5, "centre_eV": -3.21, "lower_mark_eV": -4.4, "upper_mark_eV": -2.2}, "Ag 4d": {"electrons_per_atom": 9.9, "centre_eV": -5.58, "lower_mark_eV": -6.0, "upper_mark_eV": -4.5}}, "states_at_the_fermi_level_per_eV_per_atom": 0.31, "mean_states_per_eV_per_atom_in_ranges_from_the_fermi_level": {"−1.5 to 0 eV": 0.32, "−0.3 to 0 eV": 0.31, "0 to 0.3 eV": 0.29, "0 to 1.5 eV": 0.27}, "shares_at_the_fermi_level_percent": {"Pt 5d": 12, "Ag 4d": 2, "the rest": 86}, "states_at_the_fermi_level_per_eV_per_atom_of_its_element": {"Pt 5d": 0.18, "Ag 4d": 0.034}}, "ground_state": {"method": "r²SCAN", "program": "our DFT code", "energy_above_hull_meV_per_atom": 47, "magnetic_order": "none"}, "notes_on_the_results": {"notes": ["Within 1.5 eV of the Fermi level the density of states, per eV and atom and averaged over about 0.1 eV, is highest (0.36) at −0.85 eV. Within 1.5 eV of the Fermi level it is lowest (0.24) at +1.20 eV.", "The rest of the states lies in shells that aren't named, such as most elements' outer s, or in no orbital, as between the atoms. At the Fermi level it is so large that the named shells are a poor description. Most metals' empty p shells aren't projected on, so their neighbours' counts and shares take in part of that weight."]}, "run_times": {"this_property": ["Our DFT code, r²SCAN single point with density of states (10 atoms, 8×8×8 k-mesh, 3,150-point k-mesh for the density of states): 34 s on 16 vCPUs (AMD EPYC)."]}}